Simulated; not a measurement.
{"series": "Core levels after adsorption of the methylchlorosilanes on amorphous SiO₂ with 4.1 OH per nm²", "what_changes": "the number of Cl", "about": "These values are gathered from the members' own records, and the series may have further members that aren't given here. A pair of members is compared in the methods that have both. The methods disagree on it if two put it in opposite orders, each by more than any stated margin, and it's otherwise too close to tell if one is within that margin. Signs are counted likewise. A percentage is null where the mean size is within the margin. Agreement between methods doesn't show that they're right.", "quantities": [{"quantity": "Si 2p3/2 binding energy from the clean face's vacuum level, in eV", "methods_and_checks": ["Plane-wave PAW DFT in VASP 6.6.1, as the difference of total energies with and without a core hole, corrected on a surface for the hole's periodic images. Each functional takes the same structure, which r²SCAN+rVV10 in our DFT code relaxed, mostly from a learned potential's proposal. Each element's binding energies are tied to one measured line, so the functionals' agreement on their size shows little, and it's their changes between members that test them. The runs have a frozen core, and on our test molecules r²SCAN's 2p shifts of Al, Si, P and S were on average 6 to 7% larger than all-electron PySCF's, by up to 0.6 eV, and some metals' were off by as large a share or more. A small shift whose initial- and final-state parts nearly cancel can be off by a larger one. A member with unlike atoms of an element gives the sort that its note names. Unless the quantity names an element, that atom can be of another element from one member to the next, as the one that binds comes first. Outside metals each face has its own zero, its vacuum level, so a change of binding energy between faces includes that of their potentials, and spectra wouldn't show it as it stands. Members can differ in their site and coverage, and their own records have the known errors."], "members": [{"member": "SiMe3Cl", "note": "2p3/2 of Si in SiMe3Cl (which has no bond to the surface), bonded to 3 C and Cl; its sort is unchecked against measurements", "r²SCAN": 106.77, "HSE06": 106.81, "PBEsol": 106.7}, {"member": "SiMe2Cl2", "note": "2p3/2 of Si in SiMe2Cl2 (which has no bond to the surface), bonded to 2 C and 2 Cl; its sort is unchecked against measurements", "r²SCAN": 107.72, "HSE06": 107.77, "PBEsol": 107.58}], "agreement": {"margin": 0.1, "all methods": {"on_each_member's_sign": {"agree": 2, "disagree": 0}, "on_each_pair's_order": {"agree": 1, "disagree": 0}}, "HSE06 against r²SCAN": {"on_each_member's_sign": {"agree": 2, "disagree": 0}, "on_each_pair's_order": {"agree": 1, "disagree": 0}, "mean_difference": 0.045, "mean_absolute_difference_as_percent_of_the_mean_size": 0.0, "mean_absolute_difference_in_changes_between_members_as_percent_of_their_mean_size": 1.1}, "PBEsol against r²SCAN": {"on_each_member's_sign": {"agree": 2, "disagree": 0}, "on_each_pair's_order": {"agree": 1, "disagree": 0}, "mean_difference": -0.105, "mean_absolute_difference_as_percent_of_the_mean_size": 0.1, "mean_absolute_difference_in_changes_between_members_as_percent_of_their_mean_size": 7.4}}}, {"quantity": "shift of the named atom's line from the free molecule's, in eV", "methods_and_checks": ["Plane-wave PAW DFT in VASP 6.6.1, as the difference of total energies with and without a core hole, corrected on a surface for the hole's periodic images. Each functional takes the same structure, which r²SCAN+rVV10 in our DFT code relaxed, mostly from a learned potential's proposal. Each element's binding energies are tied to one measured line, so the functionals' agreement on their size shows little, and it's their changes between members that test them. The runs have a frozen core, and on our test molecules r²SCAN's 2p shifts of Al, Si, P and S were on average 6 to 7% larger than all-electron PySCF's, by up to 0.6 eV, and some metals' were off by as large a share or more. A small shift whose initial- and final-state parts nearly cancel can be off by a larger one. A member with unlike atoms of an element gives the sort that its note names. Unless the quantity names an element, that atom can be of another element from one member to the next, as the one that binds comes first. Outside metals each face has its own zero, its vacuum level, so a change of binding energy between faces includes that of their potentials, and spectra wouldn't show it as it stands. Members can differ in their site and coverage, and their own records have the known errors."], "members": [{"member": "SiMe3Cl", "note": "2p3/2 of Si in SiMe3Cl (which has no bond to the surface), bonded to 3 C and Cl; counted from free SiMe3Cl's Si bonded to 3 C and Cl; its sort is unchecked against measurements", "r²SCAN": -0.14, "HSE06": -0.14, "PBEsol": -0.2}, {"member": "SiMe2Cl2", "note": "2p3/2 of Si in SiMe2Cl2 (which has no bond to the surface), bonded to 2 C and 2 Cl; counted from free SiMe2Cl2's Si bonded to 2 C and 2 Cl; its sort is unchecked against measurements", "r²SCAN": -0.34, "HSE06": -0.34, "PBEsol": -0.4}], "agreement": {"margin": 0.1, "all methods": {"on_each_member's_sign": {"agree": 2, "disagree": 0}, "on_each_pair's_order": {"agree": 1, "disagree": 0}}, "HSE06 against r²SCAN": {"on_each_member's_sign": {"agree": 2, "disagree": 0}, "on_each_pair's_order": {"agree": 1, "disagree": 0}, "mean_difference": 0.0, "mean_absolute_difference_as_percent_of_the_mean_size": 0.0, "mean_absolute_difference_in_changes_between_members_as_percent_of_their_mean_size": 0.0}, "PBEsol against r²SCAN": {"on_each_member's_sign": {"agree": 2, "disagree": 0}, "on_each_pair's_order": {"agree": 1, "disagree": 0}, "mean_difference": -0.06, "mean_absolute_difference_as_percent_of_the_mean_size": 25.0, "mean_absolute_difference_in_changes_between_members_as_percent_of_their_mean_size": 0.0}}}, {"quantity": "Cl 2p3/2 binding energy from the clean face's vacuum level, in eV", "methods_and_checks": ["Plane-wave PAW DFT in VASP 6.6.1, as the difference of total energies with and without a core hole, corrected on a surface for the hole's periodic images. Each functional takes the same structure, which r²SCAN+rVV10 in our DFT code relaxed, mostly from a learned potential's proposal. Each element's binding energies are tied to one measured line, so the functionals' agreement on their size shows little, and it's their changes between members that test them. The runs have a frozen core, and on our test molecules r²SCAN's 2p shifts of Al, Si, P and S were on average 6 to 7% larger than all-electron PySCF's, by up to 0.6 eV, and some metals' were off by as large a share or more. A small shift whose initial- and final-state parts nearly cancel can be off by a larger one. A member with unlike atoms of an element gives the sort that its note names. Unless the quantity names an element, that atom can be of another element from one member to the next, as the one that binds comes first. Outside metals each face has its own zero, its vacuum level, so a change of binding energy between faces includes that of their potentials, and spectra wouldn't show it as it stands. Members can differ in their site and coverage, and their own records have the known errors."], "members": [{"member": "SiMe3Cl", "note": "2p3/2 of Cl in SiMe3Cl (which has no bond to the surface), bonded to Si; its sort is unchecked against measurements", "r²SCAN": 205.44, "HSE06": 205.4, "PBEsol": 205.39}, {"member": "SiMe2Cl2", "note": "2p3/2 of Cl in SiMe2Cl2 (which has no bond to the surface), bonded to Si; its sort is unchecked against measurements", "r²SCAN": 205.48, "HSE06": 205.45, "PBEsol": 205.4}], "agreement": {"margin": 0.1, "all methods": {"on_each_member's_sign": {"agree": 2, "disagree": 0}, "on_each_pair's_order": {"agree": 0, "disagree": 0, "too_close_to_tell": 1}}, "HSE06 against r²SCAN": {"on_each_member's_sign": {"agree": 2, "disagree": 0}, "on_each_pair's_order": {"agree": 0, "disagree": 0, "too_close_to_tell": 1}, "mean_difference": -0.035, "mean_absolute_difference_as_percent_of_the_mean_size": 0.0, "mean_absolute_difference_in_changes_between_members_as_percent_of_their_mean_size": null}, "PBEsol against r²SCAN": {"on_each_member's_sign": {"agree": 2, "disagree": 0}, "on_each_pair's_order": {"agree": 0, "disagree": 0, "too_close_to_tell": 1}, "mean_difference": -0.065, "mean_absolute_difference_as_percent_of_the_mean_size": 0.0, "mean_absolute_difference_in_changes_between_members_as_percent_of_their_mean_size": null}}}, {"quantity": "C 1s binding energy from the clean face's vacuum level, in eV", "methods_and_checks": ["Plane-wave PAW DFT in VASP 6.6.1, as the difference of total energies with and without a core hole, corrected on a surface for the hole's periodic images. Each functional takes the same structure, which r²SCAN+rVV10 in our DFT code relaxed, mostly from a learned potential's proposal. Each element's binding energies are tied to one measured line, so the functionals' agreement on their size shows little, and it's their changes between members that test them. The runs have a frozen core, and on our test molecules r²SCAN's 2p shifts of Al, Si, P and S were on average 6 to 7% larger than all-electron PySCF's, by up to 0.6 eV, and some metals' were off by as large a share or more. A small shift whose initial- and final-state parts nearly cancel can be off by a larger one. A member with unlike atoms of an element gives the sort that its note names. Unless the quantity names an element, that atom can be of another element from one member to the next, as the one that binds comes first. Outside metals each face has its own zero, its vacuum level, so a change of binding energy between faces includes that of their potentials, and spectra wouldn't show it as it stands. Members can differ in their site and coverage, and their own records have the known errors."], "members": [{"member": "SiMe3Cl", "note": "1s of C in SiMe3Cl (which has no bond to the surface), bonded to 3 H and Si; its sort is unchecked against measurements", "r²SCAN": 289.49, "HSE06": 289.51, "PBEsol": 289.48}, {"member": "SiMe2Cl2", "note": "1s of C in SiMe2Cl2 (which has no bond to the surface), bonded to 3 H and Si; its sort is unchecked against measurements", "r²SCAN": 289.93, "HSE06": 289.96, "PBEsol": 289.94}], "agreement": {"margin": 0.1, "all methods": {"on_each_member's_sign": {"agree": 2, "disagree": 0}, "on_each_pair's_order": {"agree": 1, "disagree": 0}}, "HSE06 against r²SCAN": {"on_each_member's_sign": {"agree": 2, "disagree": 0}, "on_each_pair's_order": {"agree": 1, "disagree": 0}, "mean_difference": 0.025, "mean_absolute_difference_as_percent_of_the_mean_size": 0.0, "mean_absolute_difference_in_changes_between_members_as_percent_of_their_mean_size": 2.3}, "PBEsol against r²SCAN": {"on_each_member's_sign": {"agree": 2, "disagree": 0}, "on_each_pair's_order": {"agree": 1, "disagree": 0}, "mean_difference": 0.0, "mean_absolute_difference_as_percent_of_the_mean_size": 0.0, "mean_absolute_difference_in_changes_between_members_as_percent_of_their_mean_size": 4.5}}}]}